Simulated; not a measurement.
{"formula": "HfPd2Cu", "space_group": "P4/mmm", "property": "electric field gradients and quadrupole couplings", "method": {"name": "r²SCAN", "program": "our DFT code", "known_error": "In our tests on 74 crystals, 83 quadrupole couplings of various elements lay typically 10% from the measured ones, and within 25% four times in five, though small ones can be far off."}, "notes": ["The gradients are for atoms at rest. Vzz is the tensor's principal value of largest size. A coupling is the size of eQVzz/h, for the isotope's tabulated quadrupole moment Q (Stone, IAEA, INDC(NDS)-0833, 2021).", "Spin–orbit coupling is left out, which can move the gradients at and beside Hf. In our tests it moved some heavy elements' by next to nothing, and Bi's in Bi₂Se₃ by over half.", "The gradient at Pd is what is left of large parts that cancel. In our repeats of gradients over 0.3 × 10²¹ V/m² that passed our other checks, our DFT code's and VASP's sizes differed by over a quarter at 3 of 36 sites of Pd and 12 of 55 of Pt."], "caution": "Some of these results are doubtful; see the notes after them.", "structure": {"cell": {"a": 3.345, "c": 5.587}, "sites": [["Hf", "1a", 0, 0, 0], ["Pd", "2h", 0.5, 0.5, 0.2613], ["Cu", "1b", 0, 0, 0.5]], "relaxed_in": "r²SCAN", "starting_structure": "a calculated one from the Alexandria database"}, "values": {"sites": {"Hf": {"Vzz_1e21_V_per_m2": 11.8, "asymmetry": 0.0, "isotope": "177Hf", "quadrupole_coupling_size_MHz": 959, "highest_NQR_line_MHz": 206}, "Pd": {"Vzz_1e21_V_per_m2": -5.66, "asymmetry": 0.0, "isotope": "105Pd", "quadrupole_coupling_size_MHz": 90.4, "highest_NQR_line_MHz": 27.1}, "Cu": {"Vzz_1e21_V_per_m2": 6.63, "asymmetry": 0.0, "Vzz_axis": "along c (towards a neighbouring Hf)", "isotope": "63Cu", "quadrupole_coupling_size_MHz": 35.3, "highest_NQR_line_MHz": 17.6}}}, "ground_state": {"method": "r²SCAN", "program": "our DFT code", "energy_above_hull_meV_per_atom": 90, "magnetic_order": "none"}, "notes_on_the_results": {"notes": ["By Löwdin's projections, Cu's d orbitals hold 9.77 electrons, and dxy + dx²−y² − (dxz + dyz)/2 − dz² is +0.08, with z along the axis of Vzz. These counts move charge from anions to cations, so they compare only between sites with like neighbours, and to about 0.03 electron. A positive imbalance makes Vzz more positive, but uneven p orbitals, which aren't counted, often outweigh it.", "At Hf and Pd, a coarser mesh of k-points may change the gradient by up to a quarter, or by 0.04 × 10²¹ V/m² where it is small.", "The remaining notes are on the crystal's structure and ground state.", "Another structure of this formula, one from OQMD in space group I4/mmm, lies 69 meV per atom below the crystal."]}, "run_times": {"this_property": ["Our DFT code, r²SCAN single point with electric field gradients (4 atoms, 16,128 k-points): 31 s on 16 vCPUs (Intel Xeon).", "Our DFT code, r²SCAN single point with electric field gradients (4 atoms, 6,358 k-points): 34 s on 4 vCPUs (Intel Xeon).", "Our DFT code, r²SCAN single point (4 atoms, 3,200 k-points): 26 s on 4 vCPUs (Intel Xeon).", "Together these used 12 vCPU-minutes."]}}